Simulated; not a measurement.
{"formula": "Sc6MgIn", "space_group": "P4/mmm", "property": "surface energy and work function", "of": {"face": "(0 0 1)", "terminations": ["ScMg, with 2 Sc at 2.35 Å beneath it as cut", "2 Sc, with ScIn at 2.25 Å beneath it as cut"]}, "method": {"name": "r²SCAN on a slab", "program": "dft", "known_error": "In our r²SCAN tests on four faces of Fe and Ni, work functions were 0.25 to 1.0 eV too low, and Fe's mean surface energy matched measurement; other magnets' are untested."}, "notes": ["The slab was started in the crystal's magnetic order, and no other was tried at the face.", "The surface stress is rough: in our test on one face of a metal, it went from 0.8 to 1.9 N/m with the mesh and the thickness.", "The moments are sizes, for each element's outermost atoms, however deep those lie. Each is within a sphere whose radius is about 0.4 of its atom's shortest bond, so a change in that bond at the face changes the value by that alone.", "The cut breaks 19.4 Sc–Mg (3.27 Å) and 19.4 Sc–Sc (3.27 Å) bonds per nm², for the two new faces together.", "The slab's two sides differ, so its energy and stress are their means, and any pair of numbers is in the order of the terminations.", "The slab is bare and stoichiometric. A learned potential (PET-OMat) chose its cut and starting positions, from which r²SCAN relaxed it, with its middle held. A reconstruction may have been missed, and no other thickness was tried.", "The remaining notes are on the crystal's structure and ground state.", "r²SCAN can give a metal moments that are too large, or that the real one lacks, and can choose the wrong order."], "caution": "The crystal's structure or ground state is in some doubt; see the notes after the results.", "structure": {"cell": {"a": 4.545, "c": 9.205}, "sites": [["Sc", "1a", 0, 0, 0], ["Sc", "1b", 0, 0, 0.5], ["Sc", "4i", 0, 0.5, 0.2554], ["Mg", "1c", 0.5, 0.5, 0], ["In", "1d", 0.5, 0.5, 0.5]], "relaxed_in": "r²SCAN", "starting_structure": "a calculated one from the Alexandria database", "slab": {"atoms": 16, "thickness_A": 18.4, "surface_cell": {"a": 4.55, "b": 4.55, "gamma": 90.0}}}, "values": {"mean_surface_energy_J_per_m2": 1.14, "work_function_eV": [3.22, 3.55], "mean_tensile_surface_stress_averaged_over_directions_N_per_m": 0.4, "outer_atoms_move_out_from_slab_middle_A": [{"Sc": -0.15, "Mg": -0.13}, {"Sc": -0.07}], "moment_within_spheres_of_topmost_atoms_μB": [{"Sc": 0.49}, {"Sc": 0.65}], "their_moment_within_spheres_in_the_crystal_μB": [{"Sc": 0.41}, {"Sc": 0.44}]}, "ground_state": {"method": "r²SCAN", "program": "dft", "energy_above_hull_meV_per_atom": 40, "magnetic_order": "ferromagnetic", "kind_of_order_is_decided_in_this_method": false}, "notes_on_the_results": {"notes": ["Another cut of this face gives 1.2 J/m², as the mean of its two sides.", "The remaining notes are on the crystal's structure and ground state.", "The magnetic order is undecided, since the lowest states are too close to rank with confidence."]}, "run_times": {"this_property": ["The learned potential PET-OMat, first guess at the structure, which DFT may not use (8 atoms): 10 s on 4 vCPUs (Intel Xeon).", "The learned potential PET-OMat, screening and relaxations of candidate slabs, 3 runs (at most 96 atoms): from 31 s (1 face) to 1.8 min (13 faces) on 16 vCPUs (Intel Xeon), summing to 3.1 min.", "r²SCAN relaxation in a fixed cell, 6 runs (spin-polarised, cell with vacuum): from 31 s (16 atoms, 64 k-points, 5 steps) to 8.2 min (48 atoms, 16 k-points, 5 steps) on 16 vCPUs (AMD EPYC), summing to 18 min.", "r²SCAN single point, 11 runs (spin-polarised): from 16 s (8 atoms, 1,152 k-points) to 5.6 min (48 atoms, 36 k-points, cell with vacuum) on 16 vCPUs (AMD EPYC), summing to 20 min.", "Together these used 11 vCPU-hours.", "These runs were for 6 cuts of its faces together."]}}